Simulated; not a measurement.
{"what": "the P 2p, O 1s and Ge 2p XPS lines at a defect", "defect": "a dangling bond on Ge, backed by two Ge and one O", "passivant": "P in place of the Ge", "place": "0.3 Å into the Ge from interface 2, the lower (001) face of Ge under HfO₂", "stack": "HfO₂ on Ge(001)", "series": ["XPS lines: one dangling bond's passivants (at H105, a dangling bond on Ge, backed by two Ge and one O) in a stack of HfO₂ on Ge(001), by the passivant"], "model": "The clean cell has 215 atoms and is 11.4 × 11.4 Å in the plane. It repeats 15 Å of Ge and 13 Å of amorphous HfO₂, with no vacuum. The cell is a periodic stack of 15 Å of Ge(001), at its own r²SCAN lattice in the plane, and 13 Å of amorphous HfO₂, of about 10.0 g/cm³. The channel's two faces have 24 Ge–O and 4 Ge–H bonds, and 2 Ge–Ge between their own atoms. The film has just enough oxygen to close every shell. The learned potentials NEP89 and PET-MAD melted the film and cooled it over about 160 ps, with restraints that kept the faces' chosen bonds, the layers and a small dipole, and kept it from crystallising. It was chosen from several such quenches for a clean gap and a weak field in the channel, in r²SCAN. r²SCAN made and undid 12 defects in it, to let it settle, and relaxed its atoms and its period. A real interface has many local structures, and this is only one model.", "method": "XPS binding energies by ΔSCF in VASP 6.6.1, with plane waves to 420 eV and PAW potentials, in the screened hybrid HSE06, the meta-GGA r²SCAN and the GGA PBEsol, each self-consistent. A binding energy is the total energy with one core electron taken from one atom, less the ground state's, with the atoms held. The valence electrons relax about the hole. The hole is spherical and has no spin, and the other core electrons are frozen, so there are no multiplets, spin–orbit splittings, satellites or widths. The structures were relaxed beforehand in our DFT code's HSE06. The runs have the one k-point (¼, ¼, ¼). The electron leaves the cell, and the hole's periodic images are removed by this study's own solution of Komsa and Pasquarello's model, with the layers' calculated optical permittivities. That leaves a lone hole at its nearest interface, with the thick layer on each side going on for ever, and with any layer of under 8.5 Å between them as it is. No layer has free carriers. The defect has the lowest form that a search found near its site, from starts that were built by rule or proposed by learned potentials. It's named as it was built, and its bonds show what it became. Only a few of the added and near atoms have a hole. Most near ones were picked for a bond to an added atom or for the largest change of their potential in our DFT code, so they aren't typical. Each charge has the spin that a search for lower electronic states found in our DFT code, and keeps it with the hole. Of the charges that stayed at the defect, those given are up to three that HSE06 has lowest as the Fermi level crosses the gap of Ge, with the one at its top, and the neutral one of a bare O vacancy. None under −4 was tried, and those over +4 only for some impurities and added protons. The defect's own images are removed by that model too, with static permittivities, and its cell is lined up with the clean stack at the far atoms. The PAW files are Ge_d_GW, H, Hf_sv_GW, O and P_GW. VASP's warning from BRMIX comes once, as a charged cell's run starts from neutral atoms' densities, and is harmless there. Where mixing didn't settle, a run went on by direct minimisation, and any error from FEXCP is that first try's.", "known_errors": "Against measurements, this study's HSE06 values (r²SCAN's at metals) were off on average by 0.32 eV (28.4%) in 55 shifts of atoms at interfaces or defects (with the right sign in 50 of the 51 of 0.3 eV or more), 0.33 eV (12.1%) in 16 shifts between layers (with the right sign in 16 of the 16 of 0.3 eV or more) and 0.42 eV (42% of a typical shift of 1 eV) in 38 lines counted from another element's or from a metal's Fermi level. Our marks are 25% with nine right signs in ten for each of the first two groups, and 0.5 eV for the third. By those, the first misses. Without GeO₂'s values, whose miss led us to change Ge's PAW file, the first group was 0.29 eV (26.6%) off, and the first misses. 49 more measured values have no calculated one. A measured peak's assignment to a bonding is itself often inferred, and some were measured on another shell, as Ga's and Ge's 3d. Of the shifts in the first two groups, O's 12 were 0.50 eV (32.1%) off; Ge's 5 were 0.70 eV (39%) off, too small. As a test of the frozen core, HSE06's shifts between gas molecules were set against all-electron ΔSCF in PySCF: P 2p was, on average over 2 shifts, 0.44 eV (8%) too large; O 1s was, on average over 15 shifts, 0.02 eV (1%) off; Ge 2p was, on average over 4 shifts, 0.04 eV (1%) too large. In r²SCAN, a cell of twice the area moved six shifts in three clean stacks by up to 0.04 eV (4% of a shift of 1 eV), and a 4 × 4 mesh of k-points by up to 0.01. A shift between two layers includes this model's interface dipole. Its error can only be judged from the band offsets, which have the functional's own error too. In our DFT code's HSE06 its barrier for holes from Ge into amorphous HfO₂, as a mean over its interfaces, is 0.86 eV (32%) under the median of 6 laboratories' measurements, which span 0.6 eV. Over this study's defects the size checks average 0.02, 0.03 and 0.07 eV at charges 0, ±1 and ±2 (about 9, 3 and 6% of the initial-state changes), though far-reaching forms have none. At ±3 and ±4, where few have one, the correction for the defect's images averages 0.4 eV (25%). No higher charge has one, so those are the least sure. ", "notes": ["With the defect in charge 0, 11 bonds beyond the defect's own atoms have formed or broken, so the changes include a rearrangement of the stack."], "conventions": "A shift is positive where the binding energy is higher, and counts from a layer's mean line in the clean stack: O 1s from that of the amorphous HfO₂ and Ge 2p from that of the Ge. A mean line is that of the layer's regular inner atoms, with their mean initial state and the mean screening of up to three of them. A shift's initial-state part is that of the core's Kohn–Sham level in the ground state, and its final-state part is the rest, which comes from how the hole is screened. Each binding energy is calculated as a difference from the same line in a gas, and put on an absolute scale by the measured P 2p₃/₂ at 136.87 eV in PH₃ (as given in Perry, J. Am. Chem. Soc., 97, 4899, 1975, on an old scale that is probably about 0.2 eV low) and O 1s at 539.9 eV in H₂O (as given in Huang, J. Chem. Theory Comput., 20, 7990, 2024). A shift uses no measured value. The valence edge of Ge is its bulk's, at the layer's middle in the clean stack, in each functional's own bands, and a crystal's includes spin–orbit coupling. Its distance from this cell's last filled level is our DFT code's, with r²SCAN's for PBEsol. A measurement from the Fermi level is higher by that level's height over the edge. An IAO charge is an atom's charge in our DFT code's intrinsic atomic orbitals, in HSE06, without the hole. Atoms keep their numbers in the clean stack. A depth counts from the plane that divides two layers, which an interface's own atoms can lie on either side of. Interface 1 is the upper (001) face of Ge under HfO₂. Interface 2 is the lower (001) face of Ge under HfO₂. Added atoms follow the last. A change is an atom's binding energy with the defect, less its own in the clean stack. Places in Å count from the defect's centre, with z across the layers.", "mean_lines_of_the_clean_stack": [{"line": "Ge 2p", "layer": "Ge", "inner_atoms": 56, "of_which_a_hole_counts_in_the_mean": 1, "shift_eV": "the zero", "Ge 2p binding energy from the valence edge of Ge, less that of gaseous GeH₄ from the vacuum, eV": {"HSE06": -7.51, "r²SCAN": -7.42, "PBEsol": -7.19}, "standard_deviation_of_their_initial_state_shifts_in_PBEsol_eV": 0.07, "slope_of_the_layer's_initial_state_shifts_along_z_in_PBEsol_eV_per_nm": -0.14, "part of the line that is screening by the other layers, in the continuum model, eV": 0.02}, {"line": "O 1s", "layer": "amorphous HfO₂", "inner_atoms": 52, "of_which_a_hole_counts_in_the_mean": 3, "shift_eV": "the zero", "O 1s binding energy from the valence edge of Ge, eV": {"HSE06": 529.29, "r²SCAN": 529.55, "PBEsol": 529.93}, "standard_deviation_of_their_initial_state_shifts_in_PBEsol_eV": 0.22, "slope_of_the_layer's_initial_state_shifts_along_z_in_PBEsol_eV_per_nm": 0.1, "part of the line that is screening by the other layers, in the continuum model, eV": -0.09}], "the_same_atoms_in_the_clean_stack": [{"atom": "O100", "place": "0.2 Å into the amorphous HfO₂ from interface 2", "bonds_angstrom": {"Ge6": 1.874, "Ge3": 1.878, "Hf185": 2.184}, "bond_angles_degrees": [98, 129, 133], "iao_charge": -0.78, "O 1s shift, eV": {"HSE06": 1.83, "r²SCAN": 1.78, "PBEsol": 1.62}, "parts_of_PBEsol's_shift_eV": {"initial_state": 2.11, "final_state": -0.49}}, {"atom": "Ge11", "place": "1.9 Å into the Ge from interface 2", "bonds_angstrom": {"Ge17": 2.431, "Ge2": 2.445, "Ge3": 2.463, "Ge20": 2.468}, "iao_charge": -0.12, "Ge 2p shift, eV": {"HSE06": -0.12, "r²SCAN": -0.12, "PBEsol": -0.11}, "parts_of_PBEsol's_shift_eV": {"initial_state": -0.11, "final_state": 0.0}}], "with_the_defect": [{"charge": "0", "net_spin_moment_mu_B": 0, "Fermi levels at which our DFT code's HSE06 has it lowest of the charges that stayed at the defect, in eV over the valence edge of Ge where that layer comes nearest, in a gap of 0.67 eV": [0.0, 0.67], "place": "0.3 Å into the Ge from interface 2", "new_bonds_angstrom": {"Ge11–P216": 2.4, "Ge16–P216": 2.44, "O100–P216": 1.69, "O103–Hf199": 2.46, "Hf119–O148": 2.12, "Hf131–O198": 2.27, "Hf162–O178": 2.71, "Hf166–O173": 2.47}, "broken_bonds_angstrom": {"O93–Hf137": 3.32, "O111–Hf160": 3.1, "Hf119–O125": 2.94, "Hf119–O192": 3.19, "Hf153–O198": 2.97, "O176–Hf199": 3.09}, "atoms_with_a_hole": [{"atom": "P216", "which": "added", "place": "0.3 Å into the Ge from interface 2", "bonds_angstrom": {"O100": 1.688, "Ge11": 2.397, "Ge16": 2.438}, "bond_angles_degrees": [102, 103, 108], "iao_charge": 0.45, "P 2p₃/₂ binding energy from the valence edge of Ge, eV": {"HSE06": 130.08, "r²SCAN": 130.18, "PBEsol": 130.37}}, {"atom": "O100", "which": "bonded to the added P", "place": "0.1 Å into the amorphous HfO₂ from interface 2", "bonds_angstrom": {"P216": 1.688, "Ge6": 1.934, "Hf185": 2.298}, "bond_angles_degrees": [96, 126, 138], "iao_charge": -0.77, "O 1s shift, eV": {"HSE06": 2.41, "r²SCAN": 2.38, "PBEsol": 2.19}, "parts_of_PBEsol's_shift_eV": {"initial_state": 2.71, "final_state": -0.52}, "change_eV": {"HSE06": 0.58, "r²SCAN": 0.61, "PBEsol": 0.57}, "parts_of_PBEsol's_change_eV": {"initial_state": 0.6, "final_state": -0.03}}, {"atom": "Ge11", "which": "bonded to the added P", "place": "1.9 Å into the Ge from interface 2", "bonds_angstrom": {"P216": 2.397, "Ge17": 2.443, "Ge2": 2.461, "Ge20": 2.469}, "iao_charge": -0.06, "Ge 2p shift, eV": {"HSE06": -0.06, "r²SCAN": -0.07, "PBEsol": -0.07}, "parts_of_PBEsol's_shift_eV": {"initial_state": -0.09, "final_state": 0.02}, "change_eV": {"HSE06": 0.06, "r²SCAN": 0.05, "PBEsol": 0.04}, "parts_of_PBEsol's_change_eV": {"initial_state": 0.02, "final_state": 0.02}}], "near_atoms_angstrom": {"P216": [0.0, 0.0, 0.0], "O100": [-1.05, 1.25, -0.44], "Ge11": [1.4, 1.09, 1.61], "Ge16": [-1.26, -1.59, 1.35], "O209": [-0.14, -2.57, -2.01], "Ge6": [-2.28, 2.46, 0.43], "O168": [2.47, -0.8, -2.29], "Hf185": [-1.21, 2.21, -2.52], "Ge2": [2.8, 2.64, 0.31], "O114": [-0.71, 0.68, -3.74], "Ge24": [-2.66, -0.3, 2.94], "Hf149": [1.67, -2.54, -2.68], "O104": [3.61, 1.67, -0.86], "Ge17": [0.23, 2.52, 3.2], "Ge20": [2.96, -0.32, 2.91], "Ge19": [0.15, -3.09, 2.81], "O213": [0.71, 2.78, -3.04]}, "PBEsol's initial-state changes of the near atoms' lines, with no hole, eV": {"O100 1s": 0.6, "Ge11 2p": 0.02, "Ge16 2p": 0.01, "O209 1s": -0.09, "Ge6 2p": 0.17, "O168 1s": -0.1, "Hf185 4f": 0.19, "Ge2 2p": -0.08, "O114 1s": 0.1, "Ge24 2p": -0.03, "Hf149 4f": -0.14, "O104 1s": -0.13, "Ge17 2p": -0.02, "Ge20 2p": -0.02, "Ge19 2p": -0.02, "O213 1s": 0.03}}], "agreement_of_the_functionals_on_the_changes": {"margin": 0.1, "all methods": {"on_each_atom's_sign": {"agree": 1, "disagree": 0, "too_close_to_tell": 1}, "on_each_pair's_order": {"agree": 1, "disagree": 0}}, "r²SCAN against HSE06": {"on_each_atom's_sign": {"agree": 1, "disagree": 0, "too_close_to_tell": 1}, "on_each_pair's_order": {"agree": 1, "disagree": 0}, "mean_difference": 0.01, "mean_absolute_difference_as_percent_of_the_mean_size": 6.3, "mean_absolute_difference_in_changes_between_atoms_as_percent_of_their_mean_size": 7.7}, "PBEsol against HSE06": {"on_each_atom's_sign": {"agree": 1, "disagree": 0, "too_close_to_tell": 1}, "on_each_pair's_order": {"agree": 1, "disagree": 0}, "mean_difference": -0.015, "mean_absolute_difference_as_percent_of_the_mean_size": 4.7, "mean_absolute_difference_in_changes_between_atoms_as_percent_of_their_mean_size": 1.9}}, "median minutes for one hole on 32 CPUs, with each functional starting from the last one's orbitals": {"PBEsol": 10.5, "r²SCAN": 11.9, "HSE06": 68.0}, "run_times": ["single points of the ground state in VASP, in PBEsol, then r²SCAN, then HSE06, 2 runs (214 to 215 atoms): 5,468 to 5,932 s each on 32 vCPUs (AMD EPYC, Intel Xeon).", "single points with a core hole in VASP, in PBEsol, then r²SCAN, then HSE06, 9 runs (214 to 215 atoms): 4,182 to 8,626 s each on 32 vCPUs (AMD EPYC, Intel Xeon)."]}